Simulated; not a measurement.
{"formula": "KNaNbOF5", "space_group": "P4/nmm", "property": "band gap", "method": {"name": "HSE06, without phonons or spin–orbit coupling, but for the values that name the coupling", "program": "dft"}, "structure": {"origin_choice": 2, "cell": {"a": 5.918, "c": 8.514}, "sites": [["K", "2a", 0.75, 0.25, 0], ["Na", "2c", 0.25, 0.25, 0.266], ["Nb", "2c", 0.25, 0.25, 0.736], ["O", "2c", 0.25, 0.25, 0.5336], ["F", "2c", 0.25, 0.25, 0.9905], ["F", "8j", 0.0191, 0.0191, 0.7751]], "relaxed_in": "r²SCAN", "starting_structure": "a calculated one from the Materials Project"}, "values": {"band_gap_eV": 6.5, "gap_type": "direct", "valence_top_at": "Γ", "conduction_bottom_at": "Γ", "least_direct_gap_eV": 6.5, "band_gap_with_spin_orbit_eV": 6.5}, "ground_state": {"method": "r²SCAN", "program": "dft", "energy_above_hull_meV_per_atom": 9, "band_gap_eV": 5.1, "magnetic_order": "none"}, "notes_on_the_results": {"notes": ["Spin–orbit coupling doesn't change the gap in r²SCAN on this structure, and so is taken not to change HSE06's."], "on_the_method": {"known_error": "In our tests on 35 oxides of early transition metals to which it gave over 4 eV, HSE06's gap was always wider than the measured one, mostly an edge of absorption, by 1.0 eV on average."}}, "run_times": {"this_property": ["HSE06 single point with band energies (18 atoms, 32 k-points, bands at 1 k-point): 23 s on 16 vCPUs (AMD EPYC).", "r²SCAN+SOC single point with band energies (18 atoms, 36 k-points, with a search for the band edges over many further k-points): 13 s on 16 vCPUs (AMD EPYC).", "Together these used 9.6 vCPU-minutes.", "Of these, the runs added for a study of the band edges with spin–orbit coupling (methods run: r²SCAN+SOC) used 3.5 vCPU-minutes.", "A calculation may also rest on runs that weren't added for it."]}}